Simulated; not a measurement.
{"formula": "HfV2O7", "space_group": "Pa-3", "property": "point defect", "of": {"defect": "V on Hf's site"}, "method": {"name": "r²SCAN supercell at one k-point, searched from several starting structures in PBEsol, relaxed in VASP, given its energies by single points in our DFT code, corrected for its size, and set against HSE06's band edges", "program": "VASP 6.6.1 for the supercells' structures, with our DFT code for their energies, our DFT code for the band edges and the permittivity, and pydefect 0.10.1 for the correction", "known_error": "This sort of defect wasn't checked systematically, but donors' levels deeper than 0.1 eV were 0.4 eV from measured ones on average, and anion vacancies' 0.6 eV; formation energies were 0.5 eV off for Schottky and Frenkel pairs, nearly all in halides, and a like calculation of neutral oxygen vacancies was 0.8 eV off. All those tests but the oxygen vacancies' had VASP's energies for the supercells, and not our DFT code's. The cells weren't relaxed again in our DFT code, which would usually change the energies only slightly. A capture's relaxation and emission peak are more sensitive to that."}, "notes": ["The remaining notes are on the crystal's structure and ground state.", "In our tests on thirteen oxides of pentavalent V, the gap in r²SCAN was from 13% narrower than the measured one to 30% wider, and more often wider."], "caution": "Some of these results are doubtful; see the notes after them.", "structure": {"cell": {"a": 8.874}, "sites": [["Hf", "4a", 0, 0, 0], ["V", "8c", 0.3854, 0.3854, 0.3854], ["O", "4b", 0.5, 0.5, 0.5], ["O", "24d", 0.0634, 0.7039, 0.4078]], "relaxed_in": "r²SCAN", "starting_structure": "a calculated one from the Materials Project"}, "values": {"host_band_gap_eV": 4.14, "stable_charges": [1, 0, -1, -2], "transition_levels": [{"charges": "+1/0", "above_valence_band_eV": 2.47, "below_conduction_band_eV": 1.67}, {"charges": "0/-1", "above_valence_band_eV": 3.06, "below_conduction_band_eV": 1.08}, {"charges": "-1/-2", "above_valence_band_eV": 3.86, "below_conduction_band_eV": 0.29}], "formation_energy_with_fermi_level_at_valence_band_top_eV": {"+1": -2.04, "0": 0.43, "-1": 3.49, "-2": 7.35}, "formation_energy_with_fermi_level_in_mid_gap_eV": 0.03, "growth_for_these_energies": {"favours_the_defect": "most", "chemical_potentials_from_elements_at_0_K_eV": {"V": -5.16, "Hf": -9.01}, "in_equilibrium_with": ["solid V₂O₅ from our own calculations", "solid V₆O₁₃ from the Materials Project"]}, "opposite_growth": {"chemical_potentials_from_elements_at_0_K_eV": {"V": -6.13, "Hf": -9.21}, "in_equilibrium_with": ["O₂ gas at 1000 K and 1 bar", "solid HfO₂ from the Materials Project"], "adds_to_formation_energy_eV": 0.77}, "unpaired_electrons": {"+1": 0, "0": 1, "-1": 2, "-2": 3}, "capture_of_a_carrier": {"charge_before": 0, "captures": "hole", "zero_phonon_line_eV": 2.47, "relaxation_energy_eV": 0.56, "mean_phonon_energy_meV": 116, "huang_rhys_factor": null, "classical_barrier_to_nonradiative_capture_eV": null, "emission_peak_if_radiative_eV": 1.91, "emission_width_at_300_K_eV": 0.61}}, "ground_state": {"method": "r²SCAN", "program": "our DFT code", "energy_above_hull_meV_per_atom": 0, "magnetic_order": "none"}, "notes_on_the_results": {"notes": ["Charges from +1 to −3 were calculated, in a supercell of 80 atoms whose images lie 12.6 Å apart. There, at one mean-value k-point, away from Γ, VASP relaxed 23 defect structures with PBEsol, and then, with r²SCAN, the best at each charge that the defect held. A relaxation stops, often at its first step in the second functional, once it is predicted to gain under 4 meV more in the first or 8 meV in the second, and that gain is counted. One that runs out of steps may have up to 50 meV left. The size correction (after Kumagai and Oba) uses a static permittivity of 14.4.", "Aligned by the mean electrostatic potential, HSE06's valence-band top lies 0.68 eV below r²SCAN's, and its conduction-band bottom 0.47 eV above r²SCAN's, whose gap is 3.00 eV with the supercell's settings. These values leave out spin–orbit coupling, which hardly changes the ground state's gap. Unless it is said below, a deep level stays put while those edges move, so its depth changes by that edge's shift.", "The formation energies and levels are from single points in our DFT code with r²SCAN, at the same k-point, on the structures that VASP relaxed: the perfect cell's and the defect's at charges of +1, 0, −1, −2 and −3. The elements' energies are our DFT code's too, as the chemical potentials are. The structures, the spins, the orbitals that decide which states count and the relaxation that follows a capture are VASP's. So are r²SCAN's own gap and band edges above, and the energy by which the perfect crystal traps a carrier, which therefore compares only roughly with the energies here.", "At a charge of +1, it has 6 O at 1.86 to 1.90 Å, where Hf had 6 O at 2.06 Å. At a charge of 0, with one unpaired electron and 71% of the atoms' spin on one V, it has 6 O at 1.90 to 1.93 Å, where Hf had 6 O at 2.06 Å. At a charge of −1, with two unpaired electrons and 64% of the atoms' spin on one V, it has 6 O at 1.96 Å, where Hf had 6 O at 2.06 Å. At a charge of −2, with three unpaired electrons and 50% of the atoms' spin on one V, it has 6 O at 1.99 Å, where Hf had 6 O at 2.06 Å.", "At a charge of 0 the defect can capture a hole from the valence-band top, which frees 2.47 eV. The atoms then move, by 0.9 amu^½ Å in mass-weighted distance, and give 0.56 eV to phonons, so the emission peaks at 1.91 eV. Of that relaxation, 0.29 eV is the correction for the cell's size, mostly for the ions' polarisation beyond it. The motion and its forces are only those within the cell. By the forces that set off that motion, the phonons' mean energy is 116 meV. That makes the band 0.60 eV wide at half its height in the cold, and 0.61 eV at 300 K. The classical barrier to capture and the Huang–Rhys factor are too sensitive to the small forces that were left on the initial structure to be given. Any error in HSE06's gap passes into these energies. Stiff modes rule the phonons' mean energy, so a Huang–Rhys factor made from it would be a lower bound. This isn't the light of a transition within V's own d or f shells, which wasn't calculated. The hole is taken from its band's edge, though by this method it first traps itself in this crystal, by 0.54 eV, which would lower the zero-phonon line by as much. In our tests in GaN, this method's emission peaks were 0.15 to 0.9 eV too low.", "Where V has a partly filled d or f shell, its levels are less sure, since r²SCAN misplaces such a shell. That near the conduction-band bottom, and at so high a charge, (−1/−2) may not lie in the gap at all, given the error of the correction for the cell's size.", "These numbers aren't settled, and are only for information. With the Fermi level at the valence-band top, the formation energy came out at 13.16 eV at a charge of −3.", "O₂ is taken as no richer than at 1000 K and 1 bar, and all else is at 0 K. With the Fermi level less than 2.04 eV above the valence-band top, or less than 0.65 eV below the conduction-band bottom, its energy is below zero, so it would form until it had pushed the Fermi level back.", "The level (−1/−2) lies inside r²SCAN's own conduction band, and would leave the gap if it moved with that edge to HSE06's. By this method, the last electron at a charge of −2 is bound hardly more deeply, if at all, than one that traps itself in the perfect crystal, which gains 0.27 eV with its self-interaction avoided. So it may belong or pass to the host, and that charge may not be stable. Only the nearest neighbours are listed, so longer bonds may be left out. In such a compound of V, HSE06's gap may be too wide as well as too narrow, and the levels' depths err with it. The edges' error also passes into the formation energies of charged states, and of those with a shallow or localised carrier."]}, "run_times": {"this_property": ["Our DFT code, HSE06 single point with band energies (40 atoms, 3×3×3 k-mesh, bands at 1 k-point): 2.8 min on 32 vCPUs (AMD EPYC).", "Our DFT code, r²SCAN single point with band energies (40 atoms, 32 k-points, bands at 4 k-points): 17 s on 4 vCPUs (AMD EPYC 9R45).", "Our DFT code, r²SCAN DFPT Γ-point phonons, permittivity and Born charges with their ground state (40 atoms, 3×3×3 k-mesh, further k-points of its own for the field's response): 12 min on 4 vCPUs (Intel Xeon Platinum 8259CL).", "pydefect, finite-size charge corrections, 27 runs: 2 to 3 s each on 4 vCPUs (AMD EPYC), summing to 58 s.", "Our DFT code, r²SCAN single point, 6 runs (80 atoms, 1 k-point): from 34 s (charged cell) to 3.2 min (spin-polarised, charged cell) on 4 vCPUs (Intel Xeon), summing to 11 min.", "Its runs, timed or not, include those on the perfect crystal, and any on an element, but not those behind its hull of competing phases."]}}